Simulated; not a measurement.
{"formula": "Cs5SbS4F2", "space_group": "Amm2", "property": "spin–orbit splittings at the band edges", "method": {"name": "r²SCAN with spin–orbit coupling", "program": "dft", "known_error": "In our tests on 11 semiconductors with no atom heavier than tellurium, r²SCAN's split-off energies were typically 5% under the measured ones (in Carrier and Wei, arXiv:cond-mat/0403409), while its gaps are usually too narrow, and its spin splittings have had only one test against measurement (Sakano et al., arXiv:1205.3005)."}, "notes": ["The bands, and so the gap, were made self-consistent with spin–orbit coupling, with no atom moved.", "Coordinates of k are in the reciprocal axes of the conventional cell.", "The remaining notes are on the crystal's structure and ground state.", "The gap in r²SCAN+rVV10 is typically 20 to 30% too narrow, by our tests."], "values": {"r²SCAN_gap_without_the_coupling_eV": 2.62, "r²SCAN_gap_with_the_coupling_eV": 2.62, "valence_top_at": "zone-boundary point k = (0, 1, 0)", "conduction_bottom_at": "zone-boundary point k = (0, 1, 0)", "valence_spin_splitting_meV": 3, "valence_spin_splitting_coefficient_α_eV_Å": "under 0.05", "conduction_spin_splitting_meV": 0, "conduction_spin_splitting_coefficient_α_eV_Å": "under 0.05"}, "structure": {"cell": {"a": 9.03, "b": 12.32, "c": 7.836}, "sites": [["Cs", "2a", 0, 0, 0], ["Cs", "8f", 0.2263, 0.1992, 0.3934], ["Sb", "2b", 0.5, 0, 0.8947], ["S", "4c", 0.288, 0, 0.7218], ["S", "4e", 0.5, 0.1503, 0.0766], ["F", "4d", 0, 0.2128, 0.1303]], "relaxed_in": "r²SCAN+rVV10", "starting_structure": "a calculated one from the Alexandria database"}, "ground_state": {"method": "r²SCAN+rVV10", "program": "dft", "energy_above_hull_meV_per_atom": 73, "magnetic_order": "none"}, "notes_on_the_results": {"notes": ["Without the coupling, the valence edge at the zone-boundary point k = (0, 1, 0) has three levels within 201 meV. With it, the second pair of levels there lies 147 meV lower than the first, and the third 206 meV lower. The closest fit to one threefold level has a split-off energy of 31 meV. That doesn't count as a value, since unrelated levels can fit so small an energy by chance.", "Without the coupling, the conduction edge isn't a threefold level that lies clear of the other bands, so it gets no split-off energy.", "Spins at the valence edge: the band's two branches lie 2.8 meV apart. The edge lies 0.116 Å⁻¹ from the zone-boundary point k = (0, 1, 0), where time reversal makes them meet, and under 1 meV higher than the band there. Near that point they have no splitting that is linear in k, or one with a coefficient under 0.05 eV Å. The fit gives about 0.018, which is too small to be resolved here.", "Spins at the conduction edge: the band's two branches lie within 1 meV of each other. Near the zone-boundary point k = (0, 1, 0) they have no splitting that is linear in k, or one with a coefficient under 0.05 eV Å. The fit gives about 0.016, which is too small to be resolved here."]}, "run_times": {"this_property": ["r²SCAN single point, 2 runs (12 atoms): 18 s (36 k-points) and 35 s (96 k-points) on 4 vCPUs (Intel Xeon).", "r²SCAN single point with band energies (12 atoms, 36 k-points, bands at 54 k-points): 29 s on 16 vCPUs (Intel Xeon).", "r²SCAN single point with band energies (12 atoms, 36 k-points, bands at 4 k-points): 30 s on 4 vCPUs (Intel Xeon).", "r²SCAN+SOC single point with band energies (12 atoms, 36 k-points, with a search for the band edges over many further k-points): 79 s on 16 vCPUs (Intel Xeon).", "Together these used 34 vCPU-minutes."]}}